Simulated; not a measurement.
{"formula": "LiHgI3", "space_group": "Cmc2_1", "property": "electric field gradients and quadrupole couplings", "method": {"name": "r²SCAN+rVV10", "program": "dft", "known_error": "These runs use's own PAW data, which differ from the ground state's."}, "notes": ["The gradients are for atoms at rest. Vzz is the tensor's principal value of largest size. A coupling is the size of eQVzz/h, for the isotope's tabulated quadrupole moment Q (Stone, IAEA, INDC(NDS)-0833, 2021). A site's number counts its element's sites in the structure's order.", "Spin–orbit coupling is left out, which can move the gradients at and beside Hg and I. In our tests it moved some heavy elements' by next to nothing, and Bi's in Bi₂Se₃ by over half.", "We haven't compared a gradient at Hg with measurement, so the known error doesn't cover it.", "The remaining notes are on the crystal's structure and ground state.", "The gap of a halide in r²SCAN+rVV10 is typically 25 to 35% too narrow, by our tests.", "With spin–orbit coupling a gap in r²SCAN+rVV10 is usually too narrow, so it needn't be nearer the real one than the gap without."], "structure": {"cell": {"a": 4.386, "b": 21.93, "c": 7.218}, "sites": [["Li", "4a", 0, 0.1688, 0], ["Hg", "4a", 0, 0.3756, 0.0552], ["I", "4a", 0, 0.0602, 0.731], ["I", "4a", 0, 0.2685, 0.2682], ["I", "4a", 0, 0.3967, 0.684]], "relaxed_in": "r²SCAN+rVV10", "starting_structure": "a calculated one from the Alexandria database"}, "values": {"sites": {"Li": {"Vzz_1e21_V_per_m2": 0.008, "asymmetry": 0.78, "isotope": "7Li", "quadrupole_coupling_size_MHz": 0.0078, "highest_NQR_line_MHz": 0.0043}, "Hg": {"Vzz_1e21_V_per_m2": -17.7, "asymmetry": 0.16, "Vzz_axis": "towards a neighbouring I", "isotope": "201Hg", "quadrupole_coupling_size_MHz": 166, "highest_NQR_line_MHz": 83.2}, "I1": {"Vzz_1e21_V_per_m2": -32.5, "asymmetry": 0.38, "isotope": "127I", "quadrupole_coupling_size_MHz": 541, "highest_NQR_line_MHz": 158}, "I2": {"Vzz_1e21_V_per_m2": 41.3, "asymmetry": 0.21, "isotope": "127I", "quadrupole_coupling_size_MHz": 688, "highest_NQR_line_MHz": 205}, "I3": {"Vzz_1e21_V_per_m2": 58.2, "asymmetry": 0.12, "isotope": "127I", "quadrupole_coupling_size_MHz": 969, "highest_NQR_line_MHz": 290}}}, "ground_state": {"method": "r²SCAN+rVV10", "program": "dft", "energy_above_hull_meV_per_atom": 4, "magnetic_order": "none"}, "run_times": {"this_property": ["r²SCAN+rVV10 single point with electric field gradients (10 atoms, 135 k-points): 46 s on 4 vCPUs (Intel Xeon)."]}}